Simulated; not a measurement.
{"formula": "K2CuBr3", "space_group": "Pnma", "property": "lattice thermal conductivity", "of": {"temperature_K": 300}, "method": {"name": "the phonons' Boltzmann equation with three-phonon, four-phonon and isotope scattering, and wave-like tunnelling between branches, on forces from r²SCAN+rVV10", "program": "The DFT code, phono3py 4.13 and FourPhonon 1.3, with our own scripts for the force constants", "known_error": "In our tests near 300 K, some in PBEsol, crystals that were too anharmonic for this method or had imaginary modes came out at 0.3 to 4 times the measured value."}, "notes": ["The crystal is taken as perfectly ordered, and any mixing of its elements on one kind of site, as in a solid solution, would usually lower the conductivity, and greatly if their masses differ widely.", "An element's sites are numbered in the order in which the structure lists them.", "Wavevectors q are in the reciprocal axes of the conventional cell.", "The remaining notes are on the crystal's structure and ground state.", "r²SCAN binds monovalent Cu in halides too weakly against divalent Cu and the metal, by 0.3 to 0.5 eV for each Cu atom in our tests against measurement. So it makes the real CuCl, CuBr and CuI unstable, and halides with less Cu too stable.", "r²SCAN+rVV10 puts Cu's and Ag's filled d levels too high, so such a compound's gap is typically 1 to 2 eV too narrow, and can close."], "caution": "Some of these results are doubtful; see the notes after them.", "structure": {"cell": {"a": 12.457, "b": 4.255, "c": 13.088}, "sites": [["K", "4c", 0.0142, 0.25, 0.1773], ["K", "4c", 0.1772, 0.25, 0.5163], ["Cu", "4c", 0.2554, 0.25, 0.8036], ["Br", "4c", 0.131, 0.25, 0.948], ["Br", "4c", 0.2774, 0.25, 0.2093], ["Br", "4c", 0.4421, 0.25, 0.8624]], "relaxed_in": "r²SCAN+rVV10", "starting_structure": "a calculated one from the Materials Project"}, "values": {"conductivity_W_per_m_K": null}, "ground_state": {"method": "r²SCAN+rVV10", "program": "dft", "energy_above_hull_meV_per_atom": 3, "magnetic_order": "none"}, "notes_on_the_results": {"notes": ["The conductivity isn't settled, since in displacements as large as thermal motion's at 300 K the cubic forces are 34.9% of the harmonic ones, and we trust force constants of the lattice at rest only up to 30%. Its phonons' widths are on average 6.6% of their frequencies. The fitted force constants give no imaginary phonon.", "The solution itself came to 0.66 W/(m K), as a mean over directions. That and the figures below may be far off, and count as no values. In our tests, crystals that were too anharmonic mostly came out at 0.4 to 0.9 times their measured conductivities, but CuI at 4 times. The force constants were fitted to the forces in 58 randomly displaced supercells, with Born charges found by perturbation theory with r²SCAN.", "By direction, the solution came to 0.61 W/(m K) along a, 0.80 along b and 0.56 along c.", "The heat capacity is 1.40 MJ/(m³ K). In displacements as large as classical thermal motion's, the cubic forces are 35% of the harmonic ones. The strongest bonds set that figure, which says little of a loosely held atom. Over all the modes, most of which carry little heat, the phonons' widths are on average 6.6% of their frequencies. Four-phonon collisions make 13% of the scattering of those that carry the heat.", "Half of the heat is carried by phonons below 25 cm⁻¹, and nine tenths below 63, in a spectrum that reaches 180. Half is carried by free paths of over 14 nm, in modes that hold 0.74% of the heat capacity. Half is carried by phonons that are faster than 1.6 km/s, and half by those that live longer than 7.9 ps. These medians follow whichever modes still carry the heat, so more scattering can raise them.", "By frequency, 32% of the heat is carried below 20 cm⁻¹, and from there, in steps of 10 cm⁻¹, the shares are 27, 17, 10, 4, 3, 2 and 2%, with 4% above 90. By branch, counted from the lowest at each wavevector, the first 6 carry 21, 21, 23, 6, 6 and 2%, and the other 66 together 21%.", "These are the 8 modes with the largest shares of the heat on this mesh of 325 wavevectors, each with its number of equivalent wavevectors, its frequency, speed and lifetime, and their joint share: branch 3 at q = (0, 0, 1/5), ×2, 16 cm⁻¹, 3.0 km/s, 35 ps, 4.1%; branch 3 at q = (1/5, 0, 0), ×2, 17 cm⁻¹, 3.0 km/s, 25 ps, 3.0%; branch 3 at q = (1/5, 0, 1/5), ×4, 23 cm⁻¹, 2.9 km/s, 15 ps, 2.8%; branch 3 at q = (0, 1/13, 0), ×2, 19 cm⁻¹, 3.0 km/s, 18 ps, 2.6%; branch 3 at q = (1/5, 1/13, 0), ×4, 24 cm⁻¹, 2.8 km/s, 12 ps, 2.4%; branch 3 at q = (1/5, 1/13, 1/5), ×8, 29 cm⁻¹, 2.6 km/s, 7.4 ps, 2.2%; branch 1 at q = (1/5, 1/13, 1/5), ×8, 15 cm⁻¹, 1.6 km/s, 20 ps, 2.1%; branch 1 at q = (0, 1/13, 1/5), ×4, 12 cm⁻¹, 1.5 km/s, 37 ps, 2.0%. The modes nearest Γ also stand for the longer waves that the mesh misses, so their shares, and those of the lowest frequencies, depend on the mesh.", "It would be 11% higher without four-phonon scattering, the same with one isotope of each element, and the same by relaxation times, which treat every collision as resisting the flow. Tunnelling between modes gives 26% of it, or 0.17 W/(m K), which is left out of the shares of the heat above. Our own correction for the longest sound waves, which phono3py's mesh samples poorly, gives 11% of the conductivity. In grains of 100 nm, whose walls scatter every phonon, it is 0.57 W/(m K), or 86% as much. That includes 0.17 W/(m K) of tunnelling, which was calculated again with the walls' scattering added to the modes' widths. Of the heat in those grains, tunnelling aside, half is carried below 29 cm⁻¹ and nine tenths below 71, and the lowest three branches carry 60%. With tunnelling, the conductivity within such a grain is 0.53 W/(m K) along a, 0.71 along b and 0.46 along c. Tunnelling isn't calculated again for the mean values without four-phonon scattering and with one isotope of each element, but is held at 0.17 W/(m K).", "By the fitted force constants, the lowest optical mode at Γ is 31 cm⁻¹, moving the atoms mostly along b, with 67% of its kinetic energy on Br (27% on Br1 and 24% on Br3), 18% on K (14% on K1) and 14% on Cu; and the lowest mode of the waves that double the cell, at q = (0, 0, 1/2), is 21 cm⁻¹, moving the atoms mostly along b, with 64% of its kinetic energy on Br (23% on Br1 and 22% on Br3), 19% on K (11% on K1) and 17% on Cu. Under 40 cm⁻¹ the fit can be off by tens of cm⁻¹, and can hide a weak instability. A mode can be low because its atoms are heavy, so these shares needn't show which atom is held most loosely.", "At 300 K its phonons are strongly damped. Heat then also shifts their frequencies, which is left out, and can change the value by a third or more.", "A separate calculation of its harmonic spectrum, by frozen waves, found no imaginary mode at its own wavevectors."]}, "run_times": {"this_property": ["Drawing of randomly displaced supercells: 2 s on 4 vCPUs (AMD EPYC).", "r²SCAN+rVV10 single point, 62 runs: from 7 s (72 atoms, 1 k-point) to 41 s (120 atoms, 4 k-points) on 16 vCPUs (AMD EPYC), summing to 16 min.", "r²SCAN DFPT permittivity and Born charges with their ground state (24 atoms, 24 k-points, further k-points of its own for the field's response): 48 s on 16 vCPUs (AMD EPYC).", "phono3py and FourPhonon, phonon Boltzmann transport with three-phonon scattering and randomly sampled four-phonon processes, after a fit of force constants to given forces (24 atoms, 325 three-phonon q-points): 5.4 min on 16 vCPUs (AMD EPYC).", "Together these used 6.0 vCPU-hours."]}}